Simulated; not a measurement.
{"formula": "Ba5AuP2O", "space_group": "Cmc2_1", "property": "band gap", "method": {"name": "HSE06, without phonons or spin–orbit coupling", "program": "dft", "known_error": "In our tests HSE06 left no gap in two magnets that are measured to have one of about 1 eV or more."}, "notes": ["The calculation keeps the crystal's symmetry, so it could miss a gap that needs orbitals or charges to order, or atoms to pair.", "The remaining notes are on the crystal's structure and ground state.", "r²SCAN+rVV10 can give a metal moments that are too large, or that the real one lacks, and can choose the wrong order."], "caution": "The crystal's structure or ground state is in some doubt; see the notes after the results.", "values": {"band_gap_eV": 0.0}, "structure": {"cell": {"a": 4.968, "b": 18.325, "c": 12.112}, "sites": [["Ba", "4a", 0, 0.0001, 0], ["Ba", "4a", 0, 0.2575, 0.2355], ["Ba", "4a", 0, 0.3534, 0.5437], ["Ba", "4a", 0, 0.3545, 0.9152], ["Ba", "4a", 0, 0.4606, 0.2577], ["Au", "4a", 0, 0.1614, 0.6157], ["P", "4a", 0, 0.0857, 0.2412], ["P", "4a", 0, 0.1707, 0.8701], ["O", "4a", 0, 0.5122, 0.9623]], "relaxed_in": "r²SCAN+rVV10", "starting_structure": "a calculated one from the Alexandria database"}, "ground_state": {"method": "r²SCAN+rVV10", "program": "dft", "energy_above_hull_meV_per_atom": 65, "band_gap_eV": 0.0, "band_gap_with_spin_orbit_eV": 0.0, "magnetic_order": "ferromagnetic", "kind_of_order_is_decided_in_this_method": false}, "notes_on_the_results": {"notes": ["The valence and conduction bands overlap, by at least 0.28 eV.", "It isn't counted as a half-metal in HSE06: the minority spin has a gap of 1.43 eV, but the Fermi level lies at or beyond its upper edge.", "The remaining notes are on the crystal's structure and ground state.", "The crystal's relaxation moved far from the starting structure.", "The magnetic order is undecided, since a rougher run with opposed spins, which are slight within the atomic spheres, ended near or below parallel spins and wasn't followed up.", "Spin–orbit coupling takes the ground state's density of states at the Fermi level from 0.27 to 0.32 per eV per atom."]}, "run_times": {"this_property": ["HSE06 single point with band energies (18 atoms, 24 k-points, bands at 9 k-points, spin-polarised): 85 s on 32 vCPUs (AMD EPYC)."]}}